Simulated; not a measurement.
{"material": "ZrO2 with Al on 12.5% of the cation sites and compensating vacancies on 3.12% of the O sites, as a (111) film at +2% biaxial strain", "series": ["ZrO2 with 2n Al on cation sites and n anion vacancies, in a cell of 32 formula units, as a (111) film at +2% strain: the number n changes", "Fluorite oxides with 4 Al on cation sites and 2 anion vacancies, in a cell of 32 formula units, as a (111) film at +2% strain: the host changes", "ZrO2 with 4 Al on cation sites and 2 anion vacancies, in a cell of 32 formula units, as a (111) film: the strain changes", "ZrO2 with 4 X on cation sites and 2 anion vacancies, in a cell of 32 formula units, as a (111) film at +2% strain: the element X changes"], "method": "Plane-wave PAW DFT in our DFT code, with static nuclei, in a neutral periodic cell of 32 formula units, Zr28Al4O62. Structures were searched with the learned potential PET-MAD, which also proposed the steps, and relaxed on r²SCAN+rVV10's forces at the k-point (¼, ¼, ¼). Values in r²SCAN, PBEsol and LDA are each relaxed again in that functional, on its own lattice, and HSE06's are single points on the r²SCAN+rVV10 structures. Energies, gaps and charges are taken on four k-points that include Γ, after a search for lower electronic states, which also tries spin in the main method, and in the others if the gap is narrow. A gap is between the last filled and the first empty level there, a defect's included. The smooth cutoff is centred at 570 eV, or 510 eV in HSE06. The film is a bulk cell with no surfaces, whose plane is held at this strain from the same composition's stress-free polar phase (positive is tensile). It can stretch and shear out of that plane. The polar phase's long axis is a, its polar and spacer layers alternate along b, and its polar axis is c. Space groups are those of the pure oxides. The starting state was tested for a plateau by relaxing its atoms further, towards 0.001 eV/Å, and then its cell if they moved, and any fall of over 0.5 meV per formula unit was kept. The reversed states and any minimum on a route weren't tested so. The cations are in one fixed quasi-random arrangement. Coordinations are Hoppe's effective ones, with their weighted bond lengths. The dopants' and vacancies' sites aren't searched again in the reversed state, so it can differ in energy. Uniform reversal is a climbing elastic band on which the rows of anions along c are held in step, as is the ions' net shift along a and b. The atoms are otherwise free. A barrier is its top over the starting state. That top wasn't tested for a second unstable direction, so a lower way may lie beside it. The polarisation is half the charge that a reversal moves along c, by Berry phases. Those phases, and the images' and the reversed state's energies, are at (¼, ¼, ¼). The steepest slope is the field along c at which the band's own path would run downhill throughout. Nothing is relaxed in a field, so it only estimates the intrinsic coercive field. Real films switch by nuclei and moving walls, at lower fields. The free path holds no atoms, and its barrier depends on the cell's size. It was searched with PET-MAD, on which its way between the saddles rests. The other methods have only the saddle that is highest in the main one.", "known_errors": ["The checks against measurements give mean differences, for r²SCAN+rVV10 unless another method is named. Our marks were set beforehand. A value's is in brackets, and changes between compositions or stresses have to be within 50% of their size, with 80% going the right way.", "The polarisation by the tetragonal route, against spontaneous ones inferred from Y-doped HfO2 films: 12% off on 3 values (mark 20%). This met our marks.", "That polarisation, against √3 times the remanent one of (111) HfO2 films with Ce, Y or Zr: 2.1 times as large on 5 values (mark 20%); the changes are 46% off; 2 of 2 go the right way. This missed our marks. A remanent value counts only the part of a film that is polar and switches.", "The steepest slope of a uniform reversal's energy against its polarisation, on the route where it's least, against the coercive fields along c of (111) HfO2 films with Ce, Y or Zr: 7.7 times as large on 5 values (mark 50%). This missed our marks. Films switch by nuclei and moving walls.", "Barriers have no measured values. Other dopants weren't checked, nor the effects of vacancies or strain.", "VASP's r²SCAN+rVV10 differs by 4% on 22 barriers (of 74 meV per formula unit on average).", "In undoped crystals, on 24 barriers (of 106 meV per formula unit on average), the differences from the RPA are 5% for r²SCAN+rVV10, 7% for r²SCAN, 5% for PBEsol, 9% for LDA and 12% for HSE06.", "The free path is searched twice, the second time harder, and the lower sound one is kept. ", "Our DFT code warns that the Berry phases' mesh is coarse, but 2×2×4 k-points changed 15 polarisations by 0.3% at most.", "Another quasi-random arrangement of the dopants changed 48 uniform barriers by 11% on average, and 37 meV per formula unit at most."], "doubts": ["Some of these results are doubtful; see the notes after them."], "starting_state": {"r²SCAN+rVV10": {"a_b_c_A": [5.266, 5.041, 5.111], "angles_deg": [91.6, 91.5, 91.9], "volume_per_cation_site_A3": 33.88, "by_element": {"Al": {"coordination": 5.0, "bond_A": 1.884, "bader_charge_e": 2.59}, "Zr": {"coordination": 6.3, "bond_A": 2.135, "bader_charge_e": 2.68}, "O": {"coordination": 3.1, "bond_A": 2.093, "bader_charge_e": -1.38}}, "mean_anion_shifts_from_fluorite_A": {"tetragonal_along_a": 0.34, "polar_along_c": 0.16, "antipolar_along_c": 0.224}, "mean_stress_in_the_plane_GPa": 3.8}, "gap_eV": {"r²SCAN+rVV10": 4.27, "HSE06": 5.39}}, "uniform_reversal": {"by the tetragonal structure": {"motion": "The threefold oxygens go back through their fluorite sites, and the same layers end polar.", "no_band_to_a_reversed_state": "In r²SCAN+rVV10 the reversed state relaxed to a structure nearer to the tetragonal phase. It ended 0.34 Å rms from the pure tetragonal phase, with 1 atom over 0.7 Å from its sites, and 24% of the way to the antipolar phase.", "r²SCAN+rVV10": {"tetragonal_minimum": "a distorted one, in which only 29% of the Hf and Zr that could have eight bonds keep them", "anions'_mean_travel_against_the_cations_A": 0.13, "effective_charge_of_an_anion_over_that_travel_e": -2.03, "images": {"charge_switched_uC_per_cm2": [0.0, 2.7, 6.2, 11.3, 16.4, 20.7, 24.1], "energy_meV_per_formula_unit": [0.0, 2.4, 5.7, 7.4, 6.1, 2.7, 0.8], "largest_force_left_eV_per_A": 0.03}}, "top": {"r²SCAN+rVV10": {"a_b_c_A": [5.247, 5.068, 5.102], "angles_deg": [91.3, 91.8, 91.8], "volume_per_cation_site_A3": 33.88, "by_element": {"Al": {"coordination": 4.5, "bond_A": 1.846, "bader_charge_e": 2.58}, "Zr": {"coordination": 6.2, "bond_A": 2.133, "bader_charge_e": 2.69}, "O": {"coordination": 2.9, "bond_A": 2.081, "bader_charge_e": -1.38}}, "mean_anion_shifts_from_fluorite_A": {"tetragonal_along_a": 0.323, "polar_along_c": 0.096, "antipolar_along_c": 0.136}, "mean_stress_in_the_plane_GPa": 3.5}, "gap_eV": {"r²SCAN+rVV10": 4.36, "HSE06": 5.49}}}, "with the layers changing roles": {"motion": "The spacer layers turn polar as the polar ones turn into spacers. Halfway is the Pbcn structure, or the tetragonal one where the antipolar shift vanishes.", "no_band_to_a_reversed_state": "In r²SCAN+rVV10 the reversed state relaxed to a structure nearer to the tetragonal phase. It ended 0.34 Å rms from the pure tetragonal phase, with 1 atom over 0.7 Å from its sites, and 34% of the way to the polar phase."}, "across the cation planes": {"motion": "The threefold oxygens go on through a plane of cations, by the Pbcm structure. That moves charge the opposite way to the other two routes.", "barrier_meV_per_formula_unit": {"r²SCAN+rVV10": 149.0, "PBEsol": 143.2, "LDA": 144.5, "HSE06": 170.1}, "polarisation_uC_per_cm2": {"r²SCAN+rVV10": 82.4, "PBEsol": 81.6, "LDA": 81.6}, "steepest_slope_as_a_field_there_and_back_MV_per_cm": {"r²SCAN+rVV10": [17.2, 12.2], "PBEsol": [16.8, 11.4], "LDA": [18.6, 11.7]}, "reversed_state's_energy_meV_per_formula_unit": {"r²SCAN+rVV10": 14.1, "PBEsol": 13.2, "LDA": 19.3}, "r²SCAN+rVV10": {"polarisation_normal_to_the_film_uC_per_cm2": 46.4, "anions'_mean_travel_against_the_cations_A": 0.898, "effective_charge_of_an_anion_over_that_travel_e": -2.0, "images": {"charge_switched_uC_per_cm2": [0.0, 8.7, 17.8, 29.1, 41.2, 55.1, 69.5, 82.8, 102.9, 119.8, 133.5, 144.6, 155.4, 164.9], "energy_meV_per_formula_unit": [0.0, 8.4, 32.6, 73.5, 102.7, 124.6, 142.5, 149.1, 132.7, 102.9, 77.6, 50.5, 26.5, 14.1], "largest_force_left_eV_per_A": 0.04}}, "top": {"r²SCAN+rVV10": {"a_b_c_A": [5.286, 4.98, 5.099], "angles_deg": [92.4, 91.4, 92.3], "volume_per_cation_site_A3": 33.49, "by_element": {"Al": {"coordination": 4.7, "bond_A": 1.881, "bader_charge_e": 2.58}, "Zr": {"coordination": 6.0, "bond_A": 2.128, "bader_charge_e": 2.67}, "O": {"coordination": 2.9, "bond_A": 2.079, "bader_charge_e": -1.37}}, "mean_anion_shifts_from_fluorite_A": {"tetragonal_along_a": 0.319, "polar_along_c": 0.604, "antipolar_along_c": 0.614}, "mean_stress_in_the_plane_GPa": 4.7}, "gap_eV": {"r²SCAN+rVV10": 4.16, "HSE06": 5.23}}}}, "lowest_free_path_found": {"search": "PET-MAD relaxed 2 paths, towards 1 reversed state. The one that was kept, by its r²SCAN+rVV10 top, began as the route across the cation planes, taken by single rows of oxygen. It has 11 high summits in PET-MAD, of which r²SCAN+rVV10 refined 1.", "barrier_meV_per_formula_unit": {"r²SCAN+rVV10": 63.5, "r²SCAN": 70.3, "PBEsol": 56.5, "LDA": 55.5, "HSE06": 70.0}, "r²SCAN+rVV10": {"barrier_eV_per_cell": 2.03, "barrier_over_the_lowest_uniform_one": 0.43, "rows_of_oxygen_at_the_top": {"under a fifth of the way": 2, "on their way": 5, "over four fifths of the way": 1}}, "top": {"r²SCAN+rVV10": {"a_b_c_A": [5.243, 5.003, 5.136], "angles_deg": [91.7, 91.5, 92.6], "volume_per_cation_site_A3": 33.62, "by_element": {"Al": {"coordination": 4.9, "bond_A": 1.887, "bader_charge_e": 2.59}, "Zr": {"coordination": 6.5, "bond_A": 2.144, "bader_charge_e": 2.68}, "O": {"coordination": 3.2, "bond_A": 2.1, "bader_charge_e": -1.38}}, "mean_anion_shifts_from_fluorite_A": {"tetragonal_along_a": 0.265, "polar_along_c": 0.58, "antipolar_along_c": 0.591}, "mean_stress_in_the_plane_GPa": 3.5}, "gap_eV": {"r²SCAN+rVV10": 3.96, "HSE06": 5.09}}}, "r²SCAN+rVV10_structure_at_the_top_across_the_cation_planes": {"cell_A": [[10.568, -0.295, -0.13], [-0.127, 9.959, -0.13], [-0.127, -0.295, 10.192]], "fractional_positions": {"Al": "0.9841 0.0416 0.9606; 0.2331 0.4826 0.3001; 0.5369 0.5087 0.4454; 0.5080 0.7132 0.7151", "Zr": "0.0129 0.0118 0.4557; 0.9895 0.2342 0.2128; 0.9729 0.2419 0.7160; 0.0173 0.5118 0.9590; 0.0086 0.5112 0.4696; 0.9892 0.7312 0.2291; 0.9881 0.7406 0.7210; 0.2328 0.0053 0.2328; 0.2250 0.0459 0.7058; 0.2561 0.2420 0.9791; 0.2806 0.2526 0.4724; 0.2369 0.5193 0.7182; 0.2709 0.6982 0.9985; 0.2703 0.7446 0.4628; 0.5034 0.0069 0.9704; 0.5145 0.0157 0.4638; 0.4810 0.2440 0.2169; 0.4844 0.2407 0.7263; 0.5222 0.5096 0.9716; 0.4869 0.7328 0.2378; 0.7319 0.0086 0.2023; 0.7209 0.9989 0.7124; 0.7616 0.2404 0.9722; 0.7618 0.2382 0.4725; 0.7383 0.5097 0.2070; 0.7299 0.5136 0.7238; 0.7754 0.7500 0.9705; 0.7635 0.7360 0.4791", "O": "0.1132 0.1199 0.0854; 0.1274 0.1561 0.3439; 0.1182 0.1575 0.5901; 0.1082 0.1359 0.8459; 0.0707 0.4152 0.2419; 0.1946 0.4304 0.4734; 0.0531 0.4274 0.7300; 0.1957 0.4272 0.9486; 0.1092 0.6512 0.0934; 0.1328 0.6375 0.3459; 0.1159 0.6438 0.5947; 0.1328 0.6568 0.8446; 0.0510 0.9213 0.2440; 0.1992 0.9313 0.4519; 0.0994 0.9002 0.6911; 0.3633 0.1046 0.1000; 0.3778 0.1070 0.3469; 0.3777 0.1002 0.5904; 0.3619 0.1083 0.8464; 0.3065 0.3323 0.2428; 0.4509 0.3516 0.4792; 0.3029 0.3240 0.6995; 0.4346 0.3236 0.9811; 0.3916 0.5979 0.1058; 0.3797 0.5828 0.3654; 0.3540 0.6752 0.6318; 0.3832 0.6004 0.8526; 0.2994 0.8159 0.2333; 0.4495 0.8278 0.4404; 0.3592 0.8684 0.9740; 0.6171 0.1524 0.0890; 0.6248 0.1385 0.3383; 0.6203 0.1494 0.5958; 0.6148 0.1387 0.8424; 0.5607 0.4238 0.1954; 0.6867 0.4136 0.4444; 0.5542 0.4222 0.7568; 0.7015 0.4279 0.9712; 0.6308 0.6568 0.0931; 0.6274 0.6388 0.3464; 0.6035 0.6222 0.5897; 0.6281 0.6579 0.8407; 0.5487 0.9175 0.1883; 0.6868 0.9164 0.4910; 0.5411 0.8920 0.7243; 0.6799 0.9195 0.9711; 0.8687 0.0959 0.0835; 0.8724 0.1060 0.3383; 0.8720 0.0896 0.5914; 0.8639 0.1012 0.8401; 0.8131 0.3255 0.1987; 0.9401 0.3246 0.4949; 0.7966 0.3262 0.7167; 0.9486 0.3215 0.9729; 0.8765 0.6069 0.0908; 0.8757 0.5986 0.3451; 0.8660 0.5960 0.5955; 0.8773 0.6054 0.8456; 0.8071 0.8298 0.2252; 0.9419 0.8229 0.4825; 0.8072 0.8227 0.7207; 0.9527 0.8619 0.9554"}}, "notes_on_the_results": {"doubts": ["The cell that is listed as the polar phase is strongly distorted, and lies 39% of the way to the tetragonal phase. The other energies count from it.", "In r²SCAN, the reversed state of the route across the cation planes distorted past our own limits for counting it as that phase, or changed its variant. It ended 0.29 Å rms from the pure polar phase, with 4 atoms over 0.7 Å from its sites, and 33% of the way to the Pbcn phase."]}, "run_times": ["tighter r²SCAN+rVV10 relaxations of the phases in our DFT code, 7 runs (94 atoms): 61 to 361 s each on 8 vCPUs (AMD EPYC 9755, Intel Xeon).", "one route's r²SCAN+rVV10 relaxations and elastic bands in our DFT code, with starts and steps from PET-MAD, 3 runs (94 atoms): 405 to 1,291 s each on 8 vCPUs (AMD EPYC 9755).", "a search for paths with PET-MAD, and its r²SCAN+rVV10 saddles in our DFT code, 2 runs (94 atoms): 606 to 986 s each on 16 vCPUs (Intel Xeon 6975P-C).", "r²SCAN+rVV10 single points in our DFT code, with a search for lower electronic states and Bader charges (94 atoms): 1,307 s on 8 vCPUs (AMD EPYC 9755).", "the phases, bands and saddle relaxed again in r²SCAN, in our DFT code, with steps from PET-MAD (94 atoms): 477 s on 8 vCPUs (AMD EPYC 9755).", "tighter r²SCAN relaxations of the phases in our DFT code (94 atoms): 179 s on 8 vCPUs (AMD EPYC 9755).", "r²SCAN single points in our DFT code, with a search for lower electronic states (94 atoms): 300 s on 8 vCPUs (AMD EPYC 9755).", "the phases, bands and saddle relaxed again in PBEsol, in our DFT code, with steps from PET-MAD (94 atoms): 806 s on 8 vCPUs (AMD EPYC 9755).", "tighter PBEsol relaxations of the phases in our DFT code (94 atoms): 158 s on 8 vCPUs (AMD EPYC 9755).", "PBEsol single points in our DFT code, with a search for lower electronic states (94 atoms): 177 s on 8 vCPUs (AMD EPYC 9755).", "the phases, bands and saddle relaxed again in LDA, in our DFT code, with steps from PET-MAD (94 atoms): 1,252 s on 8 vCPUs (AMD EPYC 9755).", "tighter LDA relaxations of the phases in our DFT code (94 atoms): 148 s on 8 vCPUs (AMD EPYC 9755).", "LDA single points in our DFT code, with a search for lower electronic states (94 atoms): 109 s on 8 vCPUs (AMD EPYC 9755).", "HSE06 single points in our DFT code, with a search for lower electronic states (94 atoms): 50 s on one H100.", "r²SCAN+rVV10 single points in our DFT code, with a search for lower electronic states and Berry phases (94 atoms): 1,100 s on 8 vCPUs (AMD EPYC 9755).", "PBEsol single points in our DFT code, with a search for lower electronic states and Berry phases (94 atoms): 203 s on 8 vCPUs (AMD EPYC 9755).", "LDA single points in our DFT code, with a search for lower electronic states and Berry phases (94 atoms): 173 s on 8 vCPUs (AMD EPYC 9755)."]}